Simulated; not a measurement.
{"molecule": "SiH(NMe2)3", "what": "How tris(dimethylamino)silane (3DMAS) ionises, takes up an electron and breaks into ions, in the gas", "formula": "C6H19N3Si", "ligands": {"NMe2": "dimethylamido"}, "about": "Each species is calculated as one molecule in vacuum, in its lowest form found. Molecules are chosen to fill series, and some have never been made.", "series": ["The ions of Si(NMe2)3X, in the gas", "The ions of SiHX3, in the gas", "The ions of SiH₄₋ₙ(NMe2)ₙ, in the gas", "The ions of SiH(NMe2)ₙ, in the gas", "Ions by the loss of X from Si(NMe2)3X, in the gas", "Ions by the loss of H from SiHX3, in the gas", "Ions by the loss of H from SiH₄₋ₙ(NMe2)ₙ, in the gas", "Ions by the loss of H from SiH(NMe2)ₙ, in the gas", "Ions by the loss of NMe2 from Si(NMe2)3X, in the gas", "Ions by the loss of X from SiHX3, in the gas", "Ions by the loss of NMe2 from SiH₄₋ₙ(NMe2)ₙ, in the gas", "Ions by the loss of NMe2 from SiH(NMe2)ₙ, in the gas"], "method": {"program": "PySCF 2.15.1, with density fitting. Our own code converges most of its orbitals, by direct minimisation, moves the atoms, and does some of its sums in a faster order.", "structures": "Relaxed in ωB97X-D3(BJ) and def2-TZVP (def2-SVP on C and H past 12 atoms), with core potentials beyond Kr, and with diffuse s and p functions for an anion. Differences of its forces gave the harmonic vibrations. Hirshfeld's charges and spins rest on spherical, spin-restricted Hartree–Fock atoms in their ground configurations, with fractional fillings.", "search": "A neutral's shapes, conformers and spins were searched with the learned potential OrbMol-v2, and then with DFT. Each ion was relaxed in its likely spins, first in def2-SVP, from the neutral's structure, from forms that the potential proposed and, with up to 8 atoms, from stretched and bent ones. NMe2⁺ also started with a hydrogen moved on to the radical's N, O or S. An ion is given in the lowest form that any start reached, even if its bonds changed. Other isomers weren't searched for, and may lie lower.", "energies": "Differences of single points on those structures, with all electrons and scalar relativity (X2C), in x2c-TZVPPall with diffuse s, p and d functions (on H, x2c-TZVPall with a diffuse s). Each electronic state is the lowest found in ωB97X-D3(BJ), and the other methods start from it. Open shells are unrestricted, and so is a singlet where that was found to lower it. The main method is ωB97M-V, whose VV10 term is added after convergence, and B2GP-PLYP is a double hybrid. Each species has the spin that is lowest in ωB97M-V, unless all three other functionals put another lower. PBE0, and r²SCAN more so, tend to spread a hole or an extra electron too widely, which makes such ions too stable. An anion counts only if it holds its electron, in ωB97M-V and at its own structure, since the energy of one that doesn't depends on the basis.", "CCSD(T)": "On BHandHLYP's determinant of the same state, in x2c-QZVPPall with diffuse s to f functions (on H, x2c-TZVPPall with diffuse s and p). The empty orbitals are cut to the natural ones with fillings over about 10⁻⁴, and MP2 adds the rest. The valence is correlated, with the outer core of groups 1 to 12 and the filled d shell of groups 13 and 14. It isn't extrapolated to a complete basis.", "shared_terms": "Every method's value includes the same spin–orbit shift, from two-component X2C with Boettger's screening, in a split-valence basis, with 30% exact and 70% non-collinear Slater exchange, whose spin part is scaled where a transition metal's spin would otherwise change. In tests that scaling itself lowered a state by up to 0.14 eV (2% of an ionisation energy), and which states had it isn't recorded. The shift can also miss much of a degenerate level's lowering, which matters most in small radicals of heavy metals. Adiabatic values and thresholds are for 0 K, with the same unscaled zero-point energies. Vertical ones have none. An affinity is positive where the anion lies below the neutral.", "neutrals_whose_search_was_refined_in_PBE0-D3(BJ)_in_dft": ["SiH(NMe2)3", "Si(NMe2)3", "SiH(NMe2)2", "NMe2"]}, "checks_against_measurements": ["On 58 measured vertical ionisation energies of main-group molecules (all closed-shell, and mostly halides, hydrides and organics), ωB97M-V is off by a mean of 0.14 eV (1.3%), which passes the limit of 3% that was set beforehand, as do its trends. It had no case like this one, so this counts as unchecked.", "On 34 measured adiabatic ionisation energies of main-group molecules (mostly small hydrides, halides and alkyls, and none of Ga, In, Sn or Zn), ωB97M-V is off by a mean of 0.16 eV (1.6%), which passes the limit of 3% that was set beforehand, as do its trends. It had no case like this one, so this counts as unchecked.", "On 16 measured thresholds of dissociative ionisation (of halomethanes, three hydrides and three carbonyls), ωB97M-V is off by a mean of 0.25 eV (2.1%), which passes the limit of 3% that was set beforehand, as do its trends. It had no case like this one, so this counts as unchecked.", "Vertical affinities and the other thresholds have no check of their own."], "check_of_the_search": "120 of these molecules, of up to 25 atoms, were drawn at random and calculated again from other starts, with twice the search. Of 63 main-group ones, 59 kept their ionisation energies and adiabatic affinity within 0.05 eV (about 0.5% of an ionisation energy), and in 1 a value changed by over 0.2 eV or only one search found the ion. Of 57 with a transition metal, 54 kept their ionisation energies and adiabatic affinity within 0.05 eV (about 0.5% of an ionisation energy), and in none a value changed by over 0.2 eV or only one search found the ion.", "check_in_a_second_code": "Psi4 1.11 repeated ωB97M-V's single points for 56 small molecules drawn at random, from its own first guess and with no search for the electronic state. Of 99 adiabatic ionisation energies and affinities, 88 agree within 0.02 eV (about 0.2% of an ionisation energy, or 1% of an affinity), and 9 differ by over 0.1 eV. In 8 of those Psi4's total energies are the higher, as they would be if it stopped in a higher state. The median difference is 0.3 meV. ", "ionisation": {"vertical_ionisation_energy": {"eV": {"ωB97M-V": 7.79, "PBE0-D3(BJ)": 7.39, "r²SCAN-D4": 7.12, "B2GP-PLYP-D3(BJ)": 7.6}, "agreement": "They agree on its sign, and span 0.67 eV (9% of ωB97M-V's).", "no_value": {"CCSD(T)": "Its run crashed, or ran out of time or memory."}, "of_which_eV": {"spin–orbit": 0.0}}, "adiabatic_ionisation_energy": {"eV": {"ωB97M-V": 7.43, "PBE0-D3(BJ)": 7.11, "r²SCAN-D4": 6.9, "B2GP-PLYP-D3(BJ)": 7.27, "CCSD(T)": 7.43}, "agreement": "They agree on its sign, and span 0.53 eV (7% of ωB97M-V's).", "of_which_eV": {"zero-point": -0.03, "spin–orbit": 0.0}}, "the_ion's_relaxation_from_the_neutral's_structure_in_ωB97M-V_eV": -0.34, "the_orbital_that_is_emptied_in_ωB97M-V": {"percent_on": {"N 2p": 76, "H 1s": 18}, "rms_radius_Å": 2.2, "without_that_electron_it_is_a": "doublet"}}, "attachment": {"notes": ["At the neutral's structure, SiH(NMe2)3⁻ isn't bound in these calculations, so no vertical affinity is given.", "No form of SiH(NMe2)3⁻ was found that holds its electron and lies less than 1 eV above SiH(NMe2)3, in ωB97X-D3(BJ) and without zero-point energy."]}, "breaking": {"a_threshold_is": "The least energy that an electron has to bring, for two parts at rest in their lowest forms. An ion can appear later than that, since no barrier or rate of breaking is calculated, and attachment happens only at the molecule's resonances, which aren't calculated either. A negative threshold means that the step gives out energy. To break a bond into neutrals or an ion pair, an electron usually has to excite the molecule first, which can take several eV more than the energy given. Only the breaks that are listed were calculated, and another, such as one within a ligand or the loss of H2 or HX, may need less.", "breaks": [{"parts": [{"species": "Si(NMe2)3", "name": "tris(dimethylamido)silicon", "spins": {"Si(NMe2)3": "doublet", "Si(NMe2)3⁺": "singlet", "Si(NMe2)3⁻": "singlet"}, "in_ωB97M-V_eV": {"adiabatic ionisation energy": 4.78, "adiabatic electron affinity": 1.13}}, {"species": "H", "name": "hydrogen atom", "spins": {"H": "doublet", "H⁺": "singlet", "H⁻": "singlet"}, "in_ωB97M-V_eV": {"adiabatic ionisation energy": 13.45, "adiabatic electron affinity": 0.76}}], "thresholds": [{"bond dissociation energy at 0 K": "SiH(NMe2)3 → Si(NMe2)3 + H", "eV": {"ωB97M-V": 4.05, "PBE0-D3(BJ)": 3.78, "r²SCAN-D4": 3.75, "B2GP-PLYP-D3(BJ)": 3.92}, "agreement": "They agree on its sign, and span 0.30 eV (7% of ωB97M-V's).", "no_value": {"CCSD(T)": "Its run crashed, or ran out of time or memory."}, "of_which_eV": {"zero-point": -0.28, "spin–orbit": 0.0}}, {"dissociative ionisation": "e⁻ + SiH(NMe2)3 → Si(NMe2)3⁺ + H + 2 e⁻", "eV": {"ωB97M-V": 8.83, "PBE0-D3(BJ)": 8.77, "r²SCAN-D4": 8.77, "B2GP-PLYP-D3(BJ)": 8.72, "CCSD(T)": 8.84}, "agreement": "They agree on its sign, and span 0.12 eV (1% of ωB97M-V's).", "of_which_eV": {"zero-point": -0.15, "spin–orbit": 0.0}, "dissociation_energy_of_SiH(NMe2)3⁺_into_these_in_ωB97M-V_eV": 1.41}, {"dissociative ionisation": "e⁻ + SiH(NMe2)3 → Si(NMe2)3 + H⁺ + 2 e⁻", "eV": {"ωB97M-V": 17.51, "PBE0-D3(BJ)": 17.42, "r²SCAN-D4": 17.36, "B2GP-PLYP-D3(BJ)": 17.5}, "agreement": "They agree on its sign, and span 0.15 eV (1% of ωB97M-V's).", "no_value": {"CCSD(T)": "Its run crashed, or ran out of time or memory."}, "of_which_eV": {"zero-point": -0.28, "spin–orbit": 0.0}, "dissociation_energy_of_SiH(NMe2)3⁺_into_these_in_ωB97M-V_eV": 10.08}, {"dissociative attachment": "e⁻ + SiH(NMe2)3 → Si(NMe2)3⁻ + H", "eV": {"ωB97M-V": 2.93, "PBE0-D3(BJ)": 2.89, "r²SCAN-D4": 2.89, "B2GP-PLYP-D3(BJ)": 2.99, "CCSD(T)": 2.94}, "agreement": "They agree on its sign, and span 0.10 eV (3% of ωB97M-V's).", "of_which_eV": {"zero-point": -0.37, "spin–orbit": 0.0}}, {"dissociative attachment": "e⁻ + SiH(NMe2)3 → Si(NMe2)3 + H⁻", "eV": {"ωB97M-V": 3.29, "PBE0-D3(BJ)": 3.2, "r²SCAN-D4": 3.08, "B2GP-PLYP-D3(BJ)": 3.41}, "agreement": "They agree on its sign, and span 0.33 eV (10% of ωB97M-V's).", "no_value": {"CCSD(T)": "Its run crashed, or ran out of time or memory."}, "of_which_eV": {"zero-point": -0.28, "spin–orbit": 0.0}}, {"ion pair": "e⁻ + SiH(NMe2)3 → Si(NMe2)3⁺ + H⁻ + e⁻", "eV": {"ωB97M-V": 8.07, "PBE0-D3(BJ)": 8.19, "r²SCAN-D4": 8.09, "B2GP-PLYP-D3(BJ)": 8.21, "CCSD(T)": 8.12}, "agreement": "They agree on its sign, and span 0.14 eV (2% of ωB97M-V's).", "of_which_eV": {"zero-point": -0.15, "spin–orbit": 0.0}}]}, {"parts": [{"species": "SiH(NMe2)2", "name": "bis(dimethylamido)hydridosilicon", "spins": {"SiH(NMe2)2": "doublet", "SiH(NMe2)2⁺": "singlet", "SiH(NMe2)2⁻": "singlet"}, "in_ωB97M-V_eV": {"adiabatic ionisation energy": 5.32, "adiabatic electron affinity": 1.12}}, {"species": "NMe2", "name": "dimethylaminyl radical", "spins": {"NMe2": "doublet", "NMe2⁺": "singlet", "NMe2⁻": "singlet"}, "in_ωB97M-V_eV": {"adiabatic ionisation energy, to NMe2⁺ (rearranged)": 5.76, "adiabatic electron affinity": 0.47}, "notes": ["NMe2⁺ has 1 stretched or broken C–H bond (1.97 Å) and 1 new N–H contact at a bonding distance (1.02 Å).", "In the search's def2-SVP, the lowest form with the neutral's bonds is a triplet 3.2 eV higher, which may not be a minimum."]}], "thresholds": [{"bond dissociation energy at 0 K": "SiH(NMe2)3 → SiH(NMe2)2 + NMe2", "eV": {"ωB97M-V": 4.2, "PBE0-D3(BJ)": 3.9, "r²SCAN-D4": 3.74, "B2GP-PLYP-D3(BJ)": 4.11, "CCSD(T)": 4.2}, "agreement": "They agree on its sign, and span 0.46 eV (11% of ωB97M-V's).", "of_which_eV": {"zero-point": -0.2, "spin–orbit": 0.0}}, {"dissociative ionisation": "e⁻ + SiH(NMe2)3 → SiH(NMe2)2⁺ + NMe2 + 2 e⁻", "eV": {"ωB97M-V": 9.52, "PBE0-D3(BJ)": 9.41, "r²SCAN-D4": 9.28, "B2GP-PLYP-D3(BJ)": 9.44, "CCSD(T)": 9.57}, "agreement": "They agree on its sign, and span 0.29 eV (3% of ωB97M-V's).", "of_which_eV": {"zero-point": -0.11, "spin–orbit": 0.0}, "dissociation_energy_of_SiH(NMe2)3⁺_into_these_in_ωB97M-V_eV": 2.1}, {"dissociative ionisation": "e⁻ + SiH(NMe2)3 → SiH(NMe2)2 + NMe2⁺ (rearranged) + 2 e⁻", "eV": {"ωB97M-V": 9.96, "PBE0-D3(BJ)": 9.79, "r²SCAN-D4": 9.73, "B2GP-PLYP-D3(BJ)": 9.85, "CCSD(T)": 9.93}, "agreement": "They agree on its sign, and span 0.23 eV (2% of ωB97M-V's).", "of_which_eV": {"zero-point": -0.05, "spin–orbit": 0.0}, "dissociation_energy_of_SiH(NMe2)3⁺_into_these_in_ωB97M-V_eV": 2.53}, {"dissociative attachment": "e⁻ + SiH(NMe2)3 → SiH(NMe2)2⁻ + NMe2", "eV": {"ωB97M-V": 3.08, "PBE0-D3(BJ)": 2.98, "r²SCAN-D4": 2.87, "B2GP-PLYP-D3(BJ)": 3.19, "CCSD(T)": 3.13}, "agreement": "They agree on its sign, and span 0.32 eV (10% of ωB97M-V's).", "of_which_eV": {"zero-point": -0.28, "spin–orbit": 0.0}}, {"dissociative attachment": "e⁻ + SiH(NMe2)3 → SiH(NMe2)2 + NMe2⁻", "eV": {"ωB97M-V": 3.73, "PBE0-D3(BJ)": 3.5, "r²SCAN-D4": 3.34, "B2GP-PLYP-D3(BJ)": 3.65, "CCSD(T)": 3.68}, "agreement": "They agree on its sign, and span 0.39 eV (10% of ωB97M-V's).", "of_which_eV": {"zero-point": -0.28, "spin–orbit": 0.0}}, {"ion pair": "e⁻ + SiH(NMe2)3 → SiH(NMe2)2⁻ + NMe2⁺ (rearranged) + e⁻", "eV": {"ωB97M-V": 8.83, "PBE0-D3(BJ)": 8.87, "r²SCAN-D4": 8.86, "B2GP-PLYP-D3(BJ)": 8.92, "CCSD(T)": 8.87}, "agreement": "They agree on its sign, and span 0.09 eV (1% of ωB97M-V's).", "of_which_eV": {"zero-point": -0.14, "spin–orbit": 0.0}}]}], "notes": ["In ωB97M-V the lowest dissociative ionisation here is e⁻ + SiH(NMe2)3 → Si(NMe2)3⁺ + H + 2 e⁻, at 8.83 eV. It's the lowest in the other methods too.", "In ωB97M-V the lowest dissociative attachment here is e⁻ + SiH(NMe2)3 → Si(NMe2)3⁻ + H, at 2.93 eV. Another is lower in r²SCAN-D4."]}, "structures": [{"species": "SiH(NMe2)3", "spin": "singlet", "in_ωB97X-D3(BJ)": {"parts": [{"part": "Si", "count": 1, "Hirshfeld_charge_e": 0.42}, {"part": "H", "count": 1, "distances_Å": {"Si–H": 1.49}, "Hirshfeld_charge_e": -0.09}, {"part": "NMe2", "count": 3, "distances_Å": {"Si–N": 1.72}, "Hirshfeld_charge_e": -0.11}], "angles_degrees": {"H–Si–N": [104, 117], "N–Si–N": [106, 119]}, "zero_point_energy_eV": 7.06, "atoms_Å": "Si 0.000 0.000 0.000; H -1.025 0.831 -0.692; C -0.074 -2.634 0.847; N -0.739 -1.546 0.160; C -1.802 -1.982 -0.720; H -0.783 -3.196 1.485; H 0.724 -2.244 1.497; H 0.382 -3.356 0.142; H -1.440 -2.670 -1.510; H -2.590 -2.515 -0.154; H -2.271 -1.117 -1.213; C 1.438 1.521 1.830; N 0.466 0.474 1.584; C -0.318 0.145 2.758; H 0.956 2.444 2.209; H 2.182 1.204 2.586; H 1.973 1.772 0.904; H -1.073 -0.615 2.514; H -0.844 1.034 3.159; H 0.324 -0.252 3.568; C 1.335 0.522 -2.378; N 1.405 0.150 -0.981; C 2.656 -0.478 -0.610; H 2.130 1.248 -2.635; H 1.454 -0.350 -3.051; H 0.367 0.993 -2.601; H 2.844 -1.405 -1.187; H 3.512 0.201 -0.786; H 2.651 -0.739 0.459"}}, {"species": "SiH(NMe2)3⁺", "spin": "doublet", "⟨S²⟩_in_ωB97M-V": 0.76, "starts_relaxed": {"by the learned potential": 32, "by DFT": 3}, "in_ωB97X-D3(BJ)": {"parts": [{"part": "Si", "count": 1, "Hirshfeld_charge_e": 0.48, "Hirshfeld_spin": 0.01}, {"part": "H", "count": 1, "distances_Å": {"Si–H": 1.475}, "Hirshfeld_charge_e": -0.06, "Hirshfeld_spin": 0.0}, {"part": "NMe2", "count": 1, "distances_Å": {"Si–N": 1.756}, "Hirshfeld_charge_e": 0.28, "Hirshfeld_spin": 0.52}, {"part": "NMe2", "count": 1, "distances_Å": {"Si–N": 1.676}, "Hirshfeld_charge_e": 0.04, "Hirshfeld_spin": 0.0}, {"part": "NMe2", "count": 1, "distances_Å": {"Si–N": 1.744}, "Hirshfeld_charge_e": 0.25, "Hirshfeld_spin": 0.46}], "angles_degrees": {"H–Si–N": [106, 107, 122], "N–Si–N": [97, 111]}, "zero_point_energy_eV": 7.034, "atoms_Å": "Si 0.000 0.000 0.000; H -1.034 0.882 -0.574; C 0.099 -2.776 0.386; N -0.603 -1.639 -0.181; C -1.572 -1.960 -1.214; H -0.632 -3.475 0.825; H 0.794 -2.446 1.168; H 0.657 -3.322 -0.396; H -1.083 -2.458 -2.070; H -2.325 -2.655 -0.806; H -2.079 -1.051 -1.563; C 1.673 1.205 1.813; N 0.610 0.239 1.543; C -0.129 -0.184 2.731; H 1.278 2.105 2.313; H 2.443 0.758 2.465; H 2.158 1.522 0.878; H -0.943 -0.874 2.459; H -0.576 0.678 3.254; H 0.540 -0.707 3.435; C 1.020 0.151 -2.585; N 1.279 -0.115 -1.179; C 2.513 -0.831 -0.904; H 1.856 0.732 -3.008; H 0.941 -0.791 -3.157; H 0.093 0.726 -2.705; H 2.519 -1.814 -1.408; H 3.368 -0.251 -1.291; H 2.641 -0.974 0.176"}}], "run_times": ["ωB97X-D3(BJ) relaxations of a neutral species, with its vibrations, and its single points in four functionals and with spin–orbit coupling, and its ions at that structure, its Hartree–Fock orbitals and its dipole in small fields, in PySCF, 2 runs (28 to 29 atoms): 1,223 to 2,787 s each on 16 vCPUs (AMD EPYC).", "CCSD(T) in a quadruple-zeta basis, in PySCF, 6 runs (28 to 29 atoms): 1,936 to 18,318 s each on 60 vCPUs (AMD EPYC, Intel Xeon).", "CCSD(T) in a quadruple-zeta basis, in PySCF, with no result as it ran out of memory, 4 runs: 481 to 12,716 s each on 60 vCPUs (AMD EPYC, Intel Xeon).", "CCSD(T) in a quadruple-zeta basis, in PySCF, with no result as it passed its time limit, 3 runs: 21,604 s each on 60 vCPUs (AMD EPYC, Intel Xeon).", "search over the ions' shapes, conformers and spins, with the learned potential OrbMol-v2, 4 runs (9 to 29 atoms): 78 to 278 s each on 4 vCPUs (AMD EPYC).", "ωB97X-D3(BJ) relaxations of a cation, with its vibrations, and its single points in four functionals and with spin–orbit coupling, in PySCF, 2 runs (28 to 29 atoms): 1,251 to 1,492 s each on 16 vCPUs (AMD EPYC, Intel Xeon).", "ωB97X-D3(BJ) relaxations of an anion, in PySCF (29 atoms): 524 s on 16 vCPUs (AMD EPYC).", "ωB97X-D3(BJ) relaxations of an anion, with its vibrations, and its single points in four functionals and with spin–orbit coupling, in PySCF (28 atoms): 1,355 s on 16 vCPUs (AMD EPYC).", "ωB97X-D3(BJ) relaxations of a neutral species, with its vibrations, and its single points in four functionals and with spin–orbit coupling, and its ions at that structure, its Hartree–Fock orbitals and its dipole in small fields, in PySCF, 2 runs (1 to 9 atoms): 6 to 333 s each on 4 vCPUs (AMD EPYC).", "CCSD(T) in a quadruple-zeta basis, in PySCF, 6 runs (1 to 9 atoms): 4 to 250 s each on 4 vCPUs (AMD EPYC, Intel Xeon).", "ωB97X-D3(BJ) relaxations of a cation, with its vibrations, and its single points in four functionals and with spin–orbit coupling, in PySCF, 2 runs (1 to 9 atoms): 4 to 185 s each on 4 vCPUs (AMD EPYC, Intel Xeon).", "ωB97X-D3(BJ) relaxations of an anion, with its vibrations, and its single points in four functionals and with spin–orbit coupling, in PySCF, 2 runs (1 to 9 atoms): 4 to 236 s each on 4 vCPUs (AMD EPYC).", "ωB97X-D3(BJ) relaxations of a neutral species, with its vibrations, and its single points in four functionals and with spin–orbit coupling, and its ions at that structure, its Hartree–Fock orbitals and its dipole in small fields, in PySCF (20 atoms): 1,270 s on 8 vCPUs (AMD EPYC).", "CCSD(T) in a quadruple-zeta basis, in PySCF, 6 runs (20 atoms): 548 to 5,826 s each on 16 vCPUs (AMD EPYC, Intel Xeon).", "ωB97X-D3(BJ) relaxations of a cation, with its vibrations, and its single points in four functionals and with spin–orbit coupling, in PySCF (20 atoms): 693 s on 8 vCPUs (AMD EPYC).", "ωB97X-D3(BJ) relaxations of an anion, with its vibrations, and its single points in four functionals and with spin–orbit coupling, in PySCF (20 atoms): 808 s on 8 vCPUs (AMD EPYC)."]}